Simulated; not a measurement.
{"series": "Co(tmeda)Cl2* → CoCl2* + tmeda* (tmeda is tetramethylethylenediamine, C6H16N2) on CoSi(100)", "what_changes": "the layer that covers the face", "about": "These values are gathered from the members' own records, and the series may have further members that aren't given here. A pair of members is compared in the methods that have both. The methods disagree on it if two put it in opposite orders, each by more than any stated margin, and it's otherwise too close to tell if one is within that margin. Signs are counted likewise. A percentage is null where the mean size is within the margin. Agreement between methods doesn't show that they're right.", "quantities": [{"quantity": "the top above the free molecule, in eV", "methods_and_checks": ["Plane-wave PAW DFT. rev-vdW-DF2 made the structures and vibrations, from starts that learned potentials proposed, and r²SCAN+rVV10, optB88-vdW and RPBE are single points on those structures. optB88-vdW is close kin to rev-vdW-DF2, so their agreement shows little. RPBE has no dispersion, so it binds large fragments too weakly, to the slab and to each other. A star marks what is adsorbed. Energies are electronic, with no zero-point energy unless they say so. PET-MAD ran with D3 dispersion. A covered cell keeps its whole layer, and no barrier to getting through that is counted. Against 15 barriers of small molecules on Ru, Rh, Ir and NiAl, derived from measurements (three are those of functionals that match molecular beams, one of them RPBE), the mean absolute error was 0.41 eV (46% of the mean size) in rev-vdW-DF2, 0.50 (55%) in r²SCAN+rVV10, 0.35 (39%) in optB88-vdW and 0.16 (18%) in RPBE. On average rev-vdW-DF2 put the 7 from the gas 0.56 eV (77%) too low, the 5 splittings on the surface 0.29 eV (31%) too low and the 3 recombinations 0.28 eV (22%) too high. In rev-vdW-DF2, 29 differences between them of over 0.2 eV (0.87 on average) were 58% off, and 86% had the right sign. So rev-vdW-DF2 missed our pass mark (0.2 eV and 25%, with differences under 50% off and 85% right in sign). RPBE met it. Trends between faces are barely tested. No measured case had a halogen, a precursor or a large ligand, or was on Mo or a silicide. That check is of clean faces. Among spectators only two values were checked, water's binding among O on Ru and CO's barrier to burning among O on Rh (with 0.44 of a layer, against the measured 0.5), and the mean absolute error was 0.18 eV (20% of the mean size) in rev-vdW-DF2, 0.33 (37%) in r²SCAN+rVV10, 0.18 (21%) in optB88-vdW and 0.27 (30%) in RPBE. These are too few for a pass."], "members": [{"member": "N(CH3)2*, 4 in the cell, or 2.6 a nm²", "note": "On the lowest proposed path DFT couldn't converge this step's saddle, so the barrier is only an estimate, which may be too high or too low. Its own record lists doubts.", "rev-vdW-DF2": -2.39, "optB88-vdW": -2.42, "RPBE": 0.82}, {"member": "I*, 6 in the cell, or 3.8 a nm²", "note": "On the lowest proposed path DFT couldn't converge this step's saddle, so the barrier is only an estimate, which may be too high or too low. Its own record lists doubts.", "rev-vdW-DF2": -2.04, "optB88-vdW": -2.09, "RPBE": -0.17}, {"member": "CH3*, 8 in the cell, or 5.1 a nm²", "note": "In DFT a rough band between a minimum of the reactants and one of the products showed no saddle above both, so the top is the highest minimum on it. Its own record lists doubts.", "rev-vdW-DF2": -1.6, "optB88-vdW": -1.8, "RPBE": 0.34}, {"member": "Cl*, 10 in the cell, or 6.4 a nm²", "note": "On the lowest proposed path DFT couldn't converge this step's saddle, so the barrier is only an estimate, which may be too high or too low. Its own record lists doubts.", "optB88-vdW": -0.51, "RPBE": 2.07}, {"member": "H*, 16 in the cell, or 10.2 a nm²", "note": "On the lowest proposed path DFT couldn't converge this step's saddle, so the barrier is only an estimate, which may be too high or too low. Its own record lists doubts.", "rev-vdW-DF2": -0.66, "r²SCAN+rVV10": 0.29, "optB88-vdW": -0.51, "RPBE": 0.7}, {"member": "Si*, 22 in the cell, or 14.1 a nm²", "note": "On the lowest proposed path DFT couldn't converge this step's saddle, so the barrier is only an estimate, which may be too high or too low. Its own record lists doubts.", "rev-vdW-DF2": -1.45, "r²SCAN+rVV10": -0.36, "optB88-vdW": -1.64, "RPBE": 0.28}, {"member": "Co*, 32 in the cell, or 20.5 a nm²", "note": "On the lowest proposed path DFT couldn't converge this step's saddle, so the barrier is only an estimate, which may be too high or too low. Its own record lists doubts.", "rev-vdW-DF2": -3.05, "optB88-vdW": -3.01, "RPBE": -1.18}]}]}